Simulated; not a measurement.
{"series": "dissociative adsorption, as the crystal changes (reaction: PCl₃(g) → PCl₂* + Cl*; face: (111)-2×2 with adatoms; cover of the other sites: none; site: an adatom and the nearest rest atom)", "what_changes": "the crystal", "about": "These values are gathered from the members' own records, and the series may have further members that aren't given here. A pair of members is compared in the methods that have both. The methods disagree on it if two put it in opposite orders, each by more than any stated margin, and it's otherwise too close to tell if one is within that margin. Signs are counted likewise. A percentage is null where the mean size is within the margin. Agreement between methods doesn't show that they're right.", "quantities": [{"quantity": "the barrier from the lowest earlier minimum on the surface to the saddle, in eV"}, {"quantity": "the largest rise on the whole way from the reactants to the products, any desorption included, in eV"}, {"quantity": "the saddle's energy from the gas, in eV"}, {"quantity": "the adsorption energy, in eV", "methods_and_checks": ["Plane-wave PAW DFT on slabs in the DFT code, with no zero-point terms. A learned potential proposed the structures, r²SCAN+rVV10 converged them, and any other method is a single point on those. This sort of step missed our check against measurements. Against 3 measured activation energies of hydrides' and HCl's sticking on Si(001) and Ge(001), with zero-point terms added and the lowest of our mechanisms for each, r²SCAN+rVV10 was off by 0.33 eV on average (98% of their mean size), and too low in each. On the same structures the error was 0.26 eV (77%) in HSE06-D3(BJ), 0.21 eV (62%) in rev-vdW-DF2, 0.19 eV (57%) in RPBE. An apparent activation energy of sticking is only a rough measure of the saddle's energy from the gas. RPBE has no dispersion term, so can put a state that dispersion binds, as it does a large adsorbed molecule, far too high. The methods' agreement is therefore also counted without it."], "members": [{"member": "Ge, at an adatom and the nearest rest atom (bare Ge and bare Ge)", "note": "Its own record lists a doubt. Its reaction energy is for the product in which PCl₂ goes to the Ge rest atom and Cl to the Ge adatom, and its other values are for a path on which PCl₂ goes to the Ge adatom and Cl to the Ge rest atom.", "r²SCAN+rVV10": -0.59, "HSE06-D3(BJ)": -0.79, "rev-vdW-DF2": -0.57, "RPBE": 0.27}, {"member": "Si, at an adatom and the nearest rest atom (bare Si and bare Si)", "note": "Its reaction energy is for the product in which PCl₂ goes to the Si rest atom and Cl to the Si adatom, and its other values are for a path on which PCl₂ goes to the Si adatom and Cl to the Si rest atom.", "r²SCAN+rVV10": -0.56, "HSE06-D3(BJ)": -0.76, "rev-vdW-DF2": -0.59, "RPBE": 0.18}], "agreement": {"margin": 0.03, "all methods but RPBE": {"on_each_member's_sign": {"agree": 2, "disagree": 0}, "on_each_pair's_order": {"agree": 0, "disagree": 0, "too_close_to_tell": 1}}, "all methods": {"on_each_member's_sign": {"agree": 0, "disagree": 2}, "on_each_pair's_order": {"agree": 0, "disagree": 0, "too_close_to_tell": 1}}, "HSE06-D3(BJ) against r²SCAN+rVV10": {"on_each_member's_sign": {"agree": 2, "disagree": 0}, "on_each_pair's_order": {"agree": 0, "disagree": 0, "too_close_to_tell": 1}, "mean_difference": -0.2, "mean_absolute_difference_as_percent_of_the_mean_size": 34.8, "mean_absolute_difference_in_changes_between_members_as_percent_of_their_mean_size": null}, "rev-vdW-DF2 against r²SCAN+rVV10": {"on_each_member's_sign": {"agree": 2, "disagree": 0}, "on_each_pair's_order": {"agree": 0, "disagree": 0, "too_close_to_tell": 1}, "mean_difference": -0.005, "mean_absolute_difference_as_percent_of_the_mean_size": 4.3, "mean_absolute_difference_in_changes_between_members_as_percent_of_their_mean_size": null}, "RPBE against r²SCAN+rVV10": {"on_each_member's_sign": {"agree": 0, "disagree": 2}, "on_each_pair's_order": {"agree": 0, "disagree": 0, "too_close_to_tell": 1}, "mean_difference": 0.8, "mean_absolute_difference_as_percent_of_the_mean_size": 139.1, "mean_absolute_difference_in_changes_between_members_as_percent_of_their_mean_size": null}}}, {"quantity": "the reaction energy, in eV", "methods_and_checks": ["Plane-wave PAW DFT on slabs in the DFT code, with no zero-point terms. A learned potential proposed the structures, r²SCAN+rVV10 converged them, and any other method is a single point on those. This sort of step missed our check against measurements. Against 3 measured activation energies of hydrides' and HCl's sticking on Si(001) and Ge(001), with zero-point terms added and the lowest of our mechanisms for each, r²SCAN+rVV10 was off by 0.33 eV on average (98% of their mean size), and too low in each. On the same structures the error was 0.26 eV (77%) in HSE06-D3(BJ), 0.21 eV (62%) in rev-vdW-DF2, 0.19 eV (57%) in RPBE. An apparent activation energy of sticking is only a rough measure of the saddle's energy from the gas. RPBE has no dispersion term, so can put a state that dispersion binds, as it does a large adsorbed molecule, far too high. The methods' agreement is therefore also counted without it."], "members": [{"member": "Ge, at an adatom and the nearest rest atom (bare Ge and bare Ge)", "note": "Its own record lists a doubt. In RPBE another of its products lies lower. Its reaction energy is for the product in which PCl₂ goes to the Ge rest atom and Cl to the Ge adatom, and its other values are for a path on which PCl₂ goes to the Ge adatom and Cl to the Ge rest atom.", "r²SCAN+rVV10": -1.72, "HSE06-D3(BJ)": -1.97, "rev-vdW-DF2": -1.39, "RPBE": -0.7}, {"member": "Si, at an adatom and the nearest rest atom (bare Si and bare Si)", "note": "In RPBE another of its products lies lower. Its reaction energy is for the product in which PCl₂ goes to the Si rest atom and Cl to the Si adatom, and its other values are for a path on which PCl₂ goes to the Si adatom and Cl to the Si rest atom.", "r²SCAN+rVV10": -2.86, "HSE06-D3(BJ)": -3.17, "rev-vdW-DF2": -2.62, "RPBE": -1.87}], "agreement": {"margin": 0.03, "all methods but RPBE": {"on_each_member's_sign": {"agree": 2, "disagree": 0}, "on_each_pair's_order": {"agree": 1, "disagree": 0}}, "all methods": {"on_each_member's_sign": {"agree": 2, "disagree": 0}, "on_each_pair's_order": {"agree": 1, "disagree": 0}}, "HSE06-D3(BJ) against r²SCAN+rVV10": {"on_each_member's_sign": {"agree": 2, "disagree": 0}, "on_each_pair's_order": {"agree": 1, "disagree": 0}, "mean_difference": -0.28, "mean_absolute_difference_as_percent_of_the_mean_size": 12.2, "mean_absolute_difference_in_changes_between_members_as_percent_of_their_mean_size": 5.3}, "rev-vdW-DF2 against r²SCAN+rVV10": {"on_each_member's_sign": {"agree": 2, "disagree": 0}, "on_each_pair's_order": {"agree": 1, "disagree": 0}, "mean_difference": 0.285, "mean_absolute_difference_as_percent_of_the_mean_size": 12.4, "mean_absolute_difference_in_changes_between_members_as_percent_of_their_mean_size": 7.9}, "RPBE against r²SCAN+rVV10": {"on_each_member's_sign": {"agree": 2, "disagree": 0}, "on_each_pair's_order": {"agree": 1, "disagree": 0}, "mean_difference": 1.0, "mean_absolute_difference_as_percent_of_the_mean_size": 43.9, "mean_absolute_difference_in_changes_between_members_as_percent_of_their_mean_size": 2.6}}}]}